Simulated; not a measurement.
{"formula": "Y3O2N", "space_group": "Pnma", "property": "orbital make-up of the electronic states", "method": {"name": "r²SCAN, with Löwdin's projections of the states", "program": "our DFT code", "known_error": "In our tests on 61 crystals, our DFT code and VASP agreed within 0.05 eV on a centre and 1 point on a share nine times in ten, but another choice of orbitals often changes a share by 10 to 60% of itself, and typically moves a centre by 0.1 eV, or by 0.3 for an early metal's d and 0.7 for a metal's p."}, "notes": ["Our DFT code projects the states on free atoms' orbitals, made orthogonal by Löwdin's method, and our own script averages over energy, so counts and shares are approximate.", "A shell's centre is the mean energy of the middle 80% of its filled states, over all its element's atoms, and its marks are the means around their 10% and 90% points. Its count includes its share of the bonds, so a formally empty shell has one too.", "What a shell has below the lowest energy that is counted, as in the 2s bands of N, O and F, is left out, so its count can be short.", "Energies are from the Fermi level, and states are counted down to −12 eV. A shell may have gaps between its marks, so its centre is a mean and needn't be a level. Weight in a distant band can pull a mark far out, and the centre too.", "Densities of states are of both spins, and are converged to about 5%, except beside narrow peaks and in dips. Those at the Fermi level are averaged over about 0.1 eV, so beside a steep edge they take in its tail.", "The rest of the states lies in shells that aren't named, such as most elements' outer s, or in no orbital, as between the atoms. Most metals' empty p shells aren't projected on, so their neighbours' counts and shares take in part of that weight.", "The d shell of Y is wide enough to take in part of the neighbours' states, so its weight in the filled states and at the Fermi level can be too high."], "values": {"filled_shells": {"Y 4d": {"electrons_per_atom": 1.7, "centre_eV": -4.07, "lower_mark_eV": -7.2, "upper_mark_eV": -0.4}, "O 2p": {"electrons_per_atom": 4.9, "centre_eV": -6.66, "lower_mark_eV": -7.4, "upper_mark_eV": -5.9}, "N 2p": {"electrons_per_atom": 4.1, "centre_eV": -4.34, "lower_mark_eV": -5.1, "upper_mark_eV": -3.6}}, "states_at_the_fermi_level_per_eV_per_atom": 0.27, "mean_states_per_eV_per_atom_in_ranges_from_the_fermi_level": {"−1.5 to 0 eV": 0.19, "−0.3 to 0 eV": 0.25, "0 to 0.3 eV": 0.3, "0 to 1.5 eV": 0.38}, "shares_at_the_fermi_level_percent": {"Y 4d": 86, "O 2p": 7, "N 2p": 4, "the rest": 3}, "states_at_the_fermi_level_per_eV_per_atom_of_its_element": {"Y 4d": 0.46, "O 2p": 0.054, "N 2p": 0.066}}, "structure": {"cell": {"a": 6.823, "b": 4.829, "c": 10.229}, "sites": [["Y", "4c", 0.1215, 0.25, 0.0806], ["Y", "4c", 0.1247, 0.25, 0.7508], ["Y", "4c", 0.1287, 0.25, 0.4193], ["O", "4c", 0.3752, 0.25, 0.2504], ["O", "4c", 0.3762, 0.25, 0.9168], ["N", "4c", 0.3725, 0.25, 0.5837]], "relaxed_in": "r²SCAN", "starting_structure": "a calculated one from the Alexandria database"}, "ground_state": {"method": "r²SCAN", "program": "our DFT code", "energy_above_hull_meV_per_atom": 94, "magnetic_order": "none"}, "notes_on_the_results": {"notes": ["Within 1.5 eV of the Fermi level the density of states, per eV and atom and averaged over about 0.1 eV, is highest (0.46) at +1.25 eV. Within 1.5 eV of the Fermi level it is lowest (0.11) at the lower end of that range."]}, "run_times": {"this_property": ["Our DFT code, r²SCAN single point with density of states (24 atoms, 160 k-points, 980-point k-mesh for the density of states): 76 s on 16 vCPUs (Intel Xeon)."]}}